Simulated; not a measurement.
{"subject": "Segregation of C in place of Si to the coincidence interface of tetragonal MoSi2(110) with bcc Ta(110)", "series": ["Guests in place of Si at the coincidence interface of tetragonal MoSi2(110) with bcc Ta(110), in which the guest changes", "C in place of Si at the interfaces of MoSi2 (C11b), in which the other material or the faces that meet changes"], "method": "Plane-wave PAW r²SCAN, at a cutoff of 450 eV, with no spin–orbit coupling, zero-point energy or entropy. The periodic cell has 164 sites and one guest for every 1.06 nm² of the interface, 9.1 Å from its images. Its size is fixed, and its second interface, whose atoms are held, is 13.6 Å away across the MoSi2. The learned potential PET-MAD proposed forms at the interface from 51 starts. r²SCAN relaxed 9 of those forms, mostly the likeliest to be lowest. The perfect crystal, in a cell of 81 sites, was searched likewise. Throughout, the perfect crystal included, the guest replaces one Si atom. It may prefer another sort of site, which isn't compared here. A guest beside a vacancy wasn't tried, and a large one may lie lower there. Nor was it tried on the sites of the Ta or inside that, where it may lie lower. Relaxations ran to 0.015 eV/Å, looser than the program's default, on 4 k-points with a Gaussian smearing of 0.25 eV. Each energy is a single point on 22 k-points, at a smearing of 0.15 eV, with a search for lower electronic states, extrapolated to no smearing. In those the program solves a few k-points and interpolates to the rest, which isn't its default, and the search's trials take a coarser mesh. The other cells' meshes are about as dense. The other methods are such single points on r²SCAN's lowest structures, scaled to their own volume of MoSi2: PBEsol (390 eV, lengths × 0.9978) and RPBE (390 eV, lengths × 1.0101). Neighbours are an element's atoms up to 1.25 times as far as its nearest. A segregation energy is a form's energy less that of the guest's lowest form in the perfect crystal, so a negative one means that the interface binds it. The perfect crystal's lowest form was also relaxed in r²SCAN in a cell of 432 sites. That changes its lowest energy by -0.02 eV in r²SCAN, -0.01 eV in PBEsol and -0.01 eV in RPBE, and the segregation energies count from there. Whether the guest would dissolve or precipitate isn't tested.", "known_errors": "In our tests on 6 cases at interfaces, twice the area moved the lowest segregation energy by 0.04 eV on average (8% of the mean size, and at most 0.11 eV), and the change in the work of separation by 0.07 eV on average (8% of the mean size, and at most 0.18 eV). Harder searches on other potentials found a form over 0.05 eV lower, in the bulk or at the interface, in none of 20 random cases, and on the faces in 4 of 20. None of those tests had a compound wire or SiO2. In MoSi2 and WSi2 a defect's energy can converge slowly with the cell's size. So a weak binding's sign may differ at a lower coverage. ", "lab_check": "Too few measurements could be compared to pass or fail our segregation energies at interfaces. Against the only one, a loosely measured enthalpy at Al's interface with Al₂O₃, r²SCAN bound the guest too weakly, by 57% of the measured size.", "clean_interface": {"method": "r²SCAN", "surface_cells_of_wire_and_partner": [3, 7], "angle_between_their_shortest_lattice_vectors_deg": 24.7, "wire_strain_percent": 0, "partner_principal_strains_percent": [1.4, -3.1], "wire_thickness_A": 13.6, "partner_thickness_A": 9.4, "wire_atoms_in_a_full_layer": 18, "wire_atoms_added_at_the_interface": 0, "wires_outer_layers": [{"atoms": 18, "spacing_from_the_partners_first_layer_A": 2.33}], "pairs_across_the_interface": {"Mo-Ta": {"shortest_A": 2.72, "within_3.89_A": {"pairs_per_nm2": 18.8, "mean_A": 3.07}}, "Si-Ta": {"shortest_A": 2.63, "within_3.37_A": {"pairs_per_nm2": 26.4, "mean_A": 2.77}}}, "work_of_separation_J_m2": 4.39, "work_of_parting_one_layer_within_the_wire_J_m2": 3.89, "found_by": "learned potentials' searches over translations and the number of the wire's formula units, with the lowest forms relaxed in r²SCAN. The orientation and termination were chosen, and the interface was kept sharp."}, "in_the_perfect_crystal": [{"form": "in place of Si", "r²SCAN": {"site_without_the_guest": {"neighbours": "9 Si at a mean 2.88 Å and 5 Mo at a mean 2.60 Å", "Voronoi_volume_A3": 13.4}, "guest_off_that_site_A": 0.59, "guest_to_neighbours_A": {"Si": [2.06], "Mo": [2.32, 2.32, 2.32, 2.32]}, "guest_Voronoi_volume_A3": 12.5, "largest_move_of_the_host_A": 0.07, "guest_Bader_charge_e": -1.3}}], "at_the_interface": [{"form": "off its site, 1.2 Å from the plane, towards the Ta, with one Si site left empty 2.5 Å away", "such_places_per_nm2": 3.77, "r²SCAN": {"site_without_the_guest": {"neighbours": "4 Si at a mean 2.63 Å, 4 Mo at a mean 2.63 Å and 3 Ta at a mean 2.85 Å", "Voronoi_volume_A3": 14.0}, "guest_off_that_site_A": 2.48, "guest_to_neighbours_A": {"Ta": [2.04, 2.07, 2.13, 2.15, 2.29]}, "guest_Voronoi_volume_A3": 11.5, "largest_move_of_the_host_A": 0.53, "guest_Bader_charge_e": -1.83, "segregation_energy_eV": -2.0}}, {"form": "off its site, 0.1 Å from the plane, with one Si site left empty 1.5 Å away", "such_places_per_nm2": 3.77, "r²SCAN": {"site_without_the_guest": {"neighbours": "4 Si at a mean 2.61 Å, 4 Mo at a mean 2.61 Å and 2 Ta at a mean 2.69 Å", "Voronoi_volume_A3": 13.7}, "guest_off_that_site_A": 1.53, "guest_to_neighbours_A": {"Si": [1.86], "Ta": [2.17, 2.29, 2.43, 2.6], "Mo": [2.44, 2.51]}, "guest_Voronoi_volume_A3": 12.5, "largest_move_of_the_host_A": 0.21, "guest_Bader_charge_e": -1.99, "segregation_energy_eV": -1.9}}, {"form": "off its site, on the plane, with one Si site (the roomiest) left empty 1.8 Å away", "such_places_per_nm2": 3.77, "r²SCAN": {"site_without_the_guest": {"neighbours": "4 Si at a mean 2.62 Å, 4 Mo at a mean 2.61 Å and 2 Ta at a mean 2.73 Å", "Voronoi_volume_A3": 14.0}, "guest_off_that_site_A": 1.8, "guest_to_neighbours_A": {"Si": [1.86], "Ta": [2.14, 2.3, 2.33, 2.67], "Mo": [2.23]}, "guest_Voronoi_volume_A3": 12.5, "largest_move_of_the_host_A": 0.32, "guest_Bader_charge_e": -1.99, "segregation_energy_eV": -1.85}}, {"form": "in place of Si, 3.5 Å from the plane", "such_places_per_nm2": 3.77, "r²SCAN": {"site_without_the_guest": {"neighbours": "5 Mo at a mean 2.60 Å and 8 Si at a mean 2.82 Å", "Voronoi_volume_A3": 13.3}, "guest_off_that_site_A": 0.73, "guest_to_neighbours_A": {"Si": [1.99], "Mo": [2.17, 2.22, 2.28, 2.33]}, "guest_Voronoi_volume_A3": 12.1, "largest_move_of_the_host_A": 0.13, "guest_Bader_charge_e": -1.42, "segregation_energy_eV": -0.24}}, {"form": "in place of Si, 3.5 Å from the plane (the tightest site)", "such_places_per_nm2": 3.77, "r²SCAN": {"site_without_the_guest": {"neighbours": "5 Mo at a mean 2.60 Å and 8 Si at a mean 2.83 Å", "Voronoi_volume_A3": 13.3}, "guest_off_that_site_A": 0.74, "guest_to_neighbours_A": {"Si": [2.0], "Mo": [2.17, 2.23, 2.29, 2.3]}, "guest_Voronoi_volume_A3": 12.1, "largest_move_of_the_host_A": 0.13, "guest_Bader_charge_e": -1.41, "segregation_energy_eV": -0.23}}, {"form": "in place of Si, 3.5 Å from the plane", "such_places_per_nm2": 3.77, "r²SCAN": {"site_without_the_guest": {"neighbours": "5 Mo at a mean 2.60 Å and 9 Si at a mean 2.89 Å", "Voronoi_volume_A3": 13.4}, "guest_off_that_site_A": 0.65, "guest_to_neighbours_A": {"Si": [2.04], "Mo": [2.26, 2.27, 2.28, 2.34]}, "guest_Voronoi_volume_A3": 12.5, "largest_move_of_the_host_A": 0.1, "guest_Bader_charge_e": -1.34, "segregation_energy_eV": -0.06}}], "lowest_form": {"segregation_energy_eV": {"r²SCAN": -2.0, "PBEsol": -1.66, "RPBE": -1.81}, "agreement": "The methods agree on the sign. In r²SCAN, PBEsol and RPBE the interface binds the guest. They span 0.34 eV, or 17% of the largest."}, "cohesion": {"method": "The cell is parted between its two materials by 13 Å of vacuum, with a dipole correction, and relaxed. The change in the work of separation is the guest's energy on the faces less that in its lowest form at the interface (Rice and Wang's measure), so a positive one strengthens it and a negative one embrittles it. This is ideal brittle parting, with no plasticity, and it matters only as far as the guest gathers there. r²SCAN relaxed 4 of the potential's forms on the faces. The two materials stay joined at the cell's second interface.", "lab_check": "This sort missed its lab check, of the sign of a guest's effect on adhesion. With the guest in the lowest form that counted on either face, r²SCAN (in some cases r²SCAN+rVV10) had the right sign in 12 of 13 cases where it lowers a measured adhesion, and in 6 of 11 where it raises one (3 of 11 before we found values on oxides' faces unsound, and stopped counting them). With the guest kept on the wire's face those were 9 of 13 and 9 of 11. Most of the measurements are loose, and a bare face can be far more reactive than a real one.", "with_the_guest_on_the_face_of_the_wire": {"form": "in place of Si, in the outermost plane of the face of MoSi2", "r²SCAN": {"site_without_the_guest": {"neighbours": "4 Si at a mean 2.61 Å and 4 Mo at a mean 2.61 Å"}, "guest_off_that_site_A": 0.98, "guest_to_neighbours_A": {"Si": [1.85], "Mo": [2.12, 2.12, 2.26]}, "largest_move_of_the_host_A": 0.29, "guest_Bader_charge_e": -1.7, "change_in_work_function_eV": 0.06, "segregation_energy_eV": -1.61}, "change_in_work_of_separation_eV_per_guest": {"r²SCAN": 0.4, "PBEsol": 0.3, "RPBE": 0.25}, "at_this_coverage": {"r²SCAN": {"J_m2": 0.06, "percent_of_the_clean_work": 1.4}}, "agreement": "The methods agree on the sign. In r²SCAN, PBEsol and RPBE it raises the work of this parting, which isn't the easiest. They span 0.15 eV, or 38% of the largest."}, "with_the_guest_on_the_face_of_the_other_material": {"form": "0.4 Å beyond the outermost plane of the face of Ta, with one Si site left empty on the other face", "r²SCAN": {"site_without_the_guest": {"neighbours": "4 Si at a mean 2.61 Å and 4 Mo at a mean 2.61 Å"}, "guest_to_neighbours_A": {"Ta": [2.05, 2.06, 2.2, 2.2, 2.51]}, "largest_move_of_the_host_A": 0.38, "guest_Bader_charge_e": -1.84, "change_in_work_function_eV": -0.02, "segregation_energy_eV": -4.07}, "change_in_work_of_separation_eV_per_guest": {"r²SCAN": -2.07, "PBEsol": -1.77, "RPBE": -1.95}, "at_this_coverage": {"r²SCAN": {"J_m2": -0.31, "percent_of_the_clean_work": -7.1}}, "agreement": "The methods agree on the sign. In r²SCAN, PBEsol and RPBE it lowers the work of separation of the interface. They span 0.30 eV, or 14% of the largest."}, "notes_on_the_results": {"doubts": ["The clean MoSi2 parts more easily within itself, so this isn't where the joint would break, and its own atoms may also gain by staying on the other face."]}}, "structure": {"about": "The lowest form at the interface, relaxed in r²SCAN, in Å, from the guest outwards. The interface is normal to z.", "cell": [[-4.539, 7.837, 0.0], [-9.013, -7.837, 0.0], [0.0, 0.0, 23.066]], "atoms": "C 0.00 0.00 0.00; Ta 1.75 1.05 0.01; Ta -1.81 -1.01 -0.05; Ta 1.00 -1.87 -0.18; Ta -1.23 1.77 -0.01; Ta -0.05 -0.02 2.29; Mo 0.49 1.60 -2.37; Si -1.72 0.24 -2.41; Si 2.68 0.19 -2.38; Ta 2.54 -1.15 2.32; Ta 0.27 2.78 2.35; Ta -0.36 -2.81 2.33; Ta -2.65 1.08 2.37; Mo -1.80 -2.39 -2.43; Ta 4.01 -0.34 -0.08; Ta -1.78 -3.69 0.01; Ta 2.88 1.68 2.46; Ta 1.76 3.75 -0.04; Si -1.81 2.97 -2.27; Ta -4.21 0.32 0.06; Ta -3.01 -1.73 2.43; Si 0.47 -3.49 -2.37; Mo 2.79 -2.36 -2.40; Si 2.81 2.73 -2.27; Si -0.58 0.89 -4.57; Si -3.97 -1.06 -2.31; Ta -0.85 4.66 -0.02; Si 0.50 4.18 -2.35; Ta 0.83 -4.76 -0.01; Si -0.58 -1.68 -4.54; Mo -3.99 1.58 -2.37; Mo 1.68 -0.38 -4.67; Ta 1.38 0.77 4.73; Ta -1.51 -0.89 4.68; Ta -4.39 -2.48 -0.02; Ta 4.35 2.60 -0.01; Ta 2.21 -3.95 2.34; Ta -1.20 1.88 4.68; Ta 1.06 -2.01 4.66; Si 1.65 2.19 -4.58; Mo -2.88 -0.39 -4.60; Si 1.65 -2.98 -4.59; Si 5.09 -1.16 -2.35; Mo 5.05 1.47 -2.42; Si -1.72 -4.99 -2.36; Mo -0.62 3.52 -4.59; Si -2.87 2.23 -4.58; Si -3.93 -3.80 -2.29; Ta 5.42 0.53 2.37; Ta 3.16 4.48 2.39; Ta -3.27 -4.51 2.41; Ta 0.55 5.57 2.39; Ta -5.57 -0.57 2.42; Si 3.91 0.90 -4.61; Ta -0.69 -5.60 2.37; Ta 3.95 -0.35 4.70; Ta 1.68 3.59 4.71; Si -2.85 -3.03 -4.61; Ta -1.84 -3.69 4.68; Ta -4.12 0.24 4.69; Si 3.92 -1.71 -4.62; Mo -0.59 -4.34 -4.60; Mo 2.80 5.40 -2.42; Si -6.19 0.12 -2.27; Ta -0.90 4.68 4.71; Ta -2.11 -6.37 -0.04; Ta 0.77 -4.80 4.67; Ta 2.00 6.52 -0.03; Ta 4.27 2.47 4.75; Si 1.65 4.82 -4.61; Si -5.11 0.89 -4.59; Ta -4.44 -2.55 4.70; Si 0.54 -1.04 -6.87; Mo 3.91 3.50 -4.61; Mo 0.52 1.57 -6.87; Si -1.73 0.25 -6.85; Si -5.11 -1.72 -4.61; Ta -0.11 -0.18 7.09; Si 2.78 0.25 -6.85; Mo -1.72 -2.35 -6.87; Ta -2.66 1.01 7.02; Ta 0.24 2.64 7.11; Ta -0.39 -2.91 7.02; Si -1.72 2.88 -6.86; Ta 2.51 -1.28 7.11; Mo 6.20 -0.42 -4.61; Mo 2.80 -2.36 -6.87; Si 0.53 -3.66 -6.86; Si -2.85 -5.64 -4.60; Ta -3.01 -1.72 7.02; Ta 2.81 1.60 7.13; Si 2.79 2.88 -6.86; Si -3.97 -1.04 -6.87; Si 0.51 4.17 -6.86; Mo -3.99 1.57 -6.87; Ta 1.98 6.40 4.73; Ta -2.16 -6.47 4.69; Ta -2.38 3.74 7.09; Si 5.06 -1.04 -6.86; Si -1.70 -4.96 -6.87; Mo 5.05 1.57 -6.88; Si -3.99 -3.67 -6.86; Ta 5.37 0.57 7.11; Ta 3.10 4.49 7.11; Ta -3.28 -4.45 7.09; Ta -5.55 -0.53 7.09; Ta 0.54 5.52 7.13; Ta -0.74 -5.64 7.02; Si -0.59 0.93 -9.13; Mo 2.78 5.49 -6.87; Mo 1.67 -0.38 -9.13; Si -6.25 0.26 -6.86; Si -0.60 -1.69 -9.13; Si -0.63 1.10 9.33; Si 1.65 2.22 -9.12; Si -0.59 -1.62 9.39; Mo -2.85 -0.38 -9.14; Mo 1.66 -0.30 9.50; Si 1.68 -2.99 -9.13; Mo -0.60 3.54 -9.13; Si -2.87 2.22 -9.13; Si 1.65 2.33 9.41; Mo -2.83 -0.36 9.44; Si 1.64 -2.82 9.33; Si 3.94 0.93 -9.13; Si -2.82 -2.99 -9.13; Si 3.92 -1.69 -9.12; Si -2.86 2.30 9.39; Mo -0.58 -4.30 -9.14; Mo -0.61 3.62 9.50; Si 3.97 0.88 9.41; Si -2.81 -3.01 9.39; Si 3.92 -1.59 9.41; Mo -0.56 -4.27 9.44; Si 1.67 4.85 -9.13; Si -5.09 0.93 -9.13; Mo 3.92 3.54 -9.13; Si -5.11 -1.69 -9.13; Si 1.70 4.80 9.41; Si -5.08 0.91 9.39; Si -5.04 -1.81 9.33; Mo 3.96 3.50 9.50; Mo 6.19 -0.38 -9.13; Si -2.84 -5.61 -9.13; Si -2.77 -5.73 9.33; Mo 6.23 -0.42 9.50; Si 0.54 -1.00 -11.39; Mo 0.53 1.61 -11.39; Si -1.72 0.30 -11.41; Si 2.80 0.28 -11.38; Mo -1.71 -2.33 -11.42; Si -1.73 2.92 -11.39; Mo 2.80 -2.31 -11.39; Si 0.55 -3.62 -11.41; Si 2.80 2.90 -11.38; Si -3.96 -1.04 -11.41; Si 0.54 4.20 -11.37; Mo -3.98 1.59 -11.42; Si 5.07 -1.02 -11.38; Si -1.69 -4.96 -11.41; Mo 5.07 1.57 -11.39; Si -3.96 -3.65 -11.39; Mo 2.80 5.49 -11.39; Si -6.22 0.27 -11.39"}, "run_times": ["relaxations with the learned potential PET-MAD, which propose the guest's sites, 3 runs (81 to 164 atoms): 62 to 374 s each on 16 vCPUs (AMD EPYC).", "r²SCAN relaxation, 21 runs (81 to 164 atoms): 51 to 3,062 s each on 8 vCPUs (AMD EPYC, Intel Xeon).", "r²SCAN single point, with a search for lower electronic states, in the DFT code, 4 runs (81 atoms): 231 to 310 s each on 8 vCPUs (AMD EPYC).", "PBEsol stresses of the perfect crystal, for its lattice, in the DFT code (3 atoms): 20 s on 16 vCPUs (AMD EPYC).", "PBEsol single point, with a search for lower electronic states, in the DFT code, 4 runs (81 atoms): 141 to 569 s each on 8 vCPUs (AMD EPYC, Intel Xeon).", "RPBE stresses of the perfect crystal, for its lattice, in the DFT code (3 atoms): 19 s on 16 vCPUs (AMD EPYC).", "RPBE single point, with a search for lower electronic states, in the DFT code, 4 runs (81 atoms): 165 to 194 s each on 8 vCPUs (AMD EPYC, Intel Xeon).", "r²SCAN single point, with a search for lower electronic states, in the DFT code, 2 runs (164 atoms): 55 to 122 s each on one H200.", "r²SCAN single point, with a search for lower electronic states, in the DFT code, 6 runs (164 atoms): 972 to 2,233 s each on 16 vCPUs (AMD EPYC, Intel Xeon).", "PBEsol single point, with a search for lower electronic states, in the DFT code, 3 runs (164 atoms): 459 to 2,345 s each on 16 vCPUs (AMD EPYC, Intel Xeon).", "RPBE single point, with a search for lower electronic states, in the DFT code, 3 runs (164 atoms): 561 to 2,642 s each on 16 vCPUs (AMD EPYC, Intel Xeon).", "r²SCAN single point, with a search for lower electronic states, in the DFT code, 4 runs (164 to 432 atoms): 69 to 110 s each on one H100.", "PBEsol single point, with a search for lower electronic states, in the DFT code, 4 runs (164 to 432 atoms): 22 to 41 s each on one H100.", "RPBE single point, with a search for lower electronic states, in the DFT code, 4 runs (164 to 432 atoms): 31 to 39 s each on one H100.", "rev-vdW-DF2 stresses of the perfect crystal, for its lattice, in the DFT code (3 atoms): 36 s on 16 vCPUs (Intel Xeon).", "rev-vdW-DF2 single point, with a search for lower electronic states, in the DFT code, 2 runs (81 atoms): 114 to 119 s each on 8 vCPUs (AMD EPYC).", "r²SCAN relaxation (432 atoms): 15 s on one H100.", "rev-vdW-DF2 single point, with a search for lower electronic states, in the DFT code, 2 runs (432 atoms): 28 to 34 s each on one H100."]}